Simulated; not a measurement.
{"formula": "BaSnAs2", "space_group": "I4/mcm", "property": "optical response and colour of a metal", "method": {"name": "r²SCAN+rVV10", "program": "dft", "known_error": "In our tests on 21 metals, its reflectance near 633 nm missed the measured one by 4 percentage points in the median, but by 19 to 28 in copper, TiN and AuAl₂, and in an earlier test by 38 in VN."}, "notes": ["The spectrum is that of independent particles, without local fields or spin–orbit coupling. The free electrons' damping isn't calculated, but taken as 0.1 eV. The transitions between bands are smeared by 0.1 eV, and their lifetimes, which would smooth peaks and dips, are left out.", "A reflectance is a flat surface's at normal incidence, and the colour is that of its mirror reflection in daylight. They and ε are means over polarisations. The film is free-standing and has that mean ε, and the sunlight is AM1.5G. The sphere is far smaller than the wavelength, and a value for a range is a mean over photon energy."], "caution": "Some of these results are doubtful; see the notes after them.", "values": {"unscreened_plasma_energy_of_free_electrons_eV": null, "polarisation_of_plasmon_and_onset": "none, as they are those of the mean ε", "lowest_plasmon_eV": null, "interband_onset_eV": 1.51, "reflectance_percent": {"450 nm": 43, "550 nm": 41, "633 nm": 42, "650 nm": 41}, "permittivity_at_633_nm": {"ε1": 20, "ε2": 7.5}, "interband_ε2": {"0.5 eV": 0.01, "0.75 eV": 0.0, "1 eV": 0.1, "1.25 eV": 0.23, "1.5 eV": 0.93, "2 eV": 8.4, "3 eV": 13, "5 eV": 12}, "colour_CIELAB": {"L*": 70, "a*": 2, "b*": -1, "C*": 2}, "sunlight_absorbed_by_an_opaque_piece_percent": 62, "daylight_through_a_10_nm_film_percent": 31, "width_of_hyperbolic_range_eV": 0.0, "absorption_of_a_small_sphere_in_water_um2_per_um3": {"400 to 700 nm": 6.4, "700 to 1350 nm": 0.41}, "mean_interband_ε2_from_800_to_2500_nm": 0.21}, "structure": {"cell": {"a": 7.981, "c": 7.059}, "sites": [["Ba", "4a", 0, 0, 0.25], ["Sn", "4b", 0, 0.5, 0.25], ["As", "8h", 0.1771, 0.6771, 0]], "relaxed_in": "r²SCAN+rVV10", "starting_structure": "a calculated one, made by putting other elements into a structure from the Materials Project or the Crystallography Open Database and relaxing it with the learned potential PET-OMat"}, "ground_state": {"method": "r²SCAN+rVV10", "program": "dft", "energy_above_hull_meV_per_atom": 1, "magnetic_order": "none"}, "notes_on_the_results": {"notes": ["In this method it is a semimetal, whose few free carriers depend on how the Fermi level is smeared. Their plasma energy comes out about 0.3 eV (0.2 across c and 0.3 along c), which is too rough to count as a value, and the plasmon gets none either.", "Up to 8 eV, the mean ε₂ of the transitions between bands has a local peak of 18 at 4.1 eV. It first reaches 1 at 1.51 eV.", "At 633 nm, depending on the polarisation, it reflects 39% across c and 47% along c, a contrast of 8 points.", "The absorption of a small sphere of it in water has no strong, clear peak between 0.5 and 5 eV, but rises to 45 μm² per μm³ by 5 eV. The sphere's plasmon needs ε₁ near −3.5 and a small ε₂.", "From 3.95 eV to 4.63 eV, ε₁ is negative for one polarisation and positive for another. But to count as hyperbolic it has to be larger in size than ε₂ in both, and no such range is 0.05 eV wide. Within that stretch it comes nearest at 4.21 eV, where ε is 6.7 + 16i across c and −8.1 + 20i along c.", "The remaining notes are on the crystal's structure and ground state.", "The ground state's bands, in r²SCAN+rVV10, touch or overlap only slightly, and that functional can close a real gap."]}, "run_times": {"this_property": ["r²SCAN+rVV10 single point with independent-particle optics (8 atoms, 192 k-points, 126 bands, k·p interpolation between the k-points): 94 s on 4 vCPUs (AMD EPYC)."]}}